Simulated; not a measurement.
{"formula": "Al2SbP", "space_group": "I-42d", "property": "Seebeck coefficient against doping and temperature", "of": {"carriers": "holes"}, "method": {"name": "Boltzmann equation at a constant relaxation time, on r²SCAN's bands with spin–orbit coupling and without rVV10", "program": "The DFT code and BoltzTraP2 26.3.1"}, "notes": ["BoltzTraP2 interpolated the bands from 221 k-points that symmetry leaves distinct, and misses further points near the edges by about 1 meV.", "Each mass is that of one parabolic band with as many holes and the same conductivity or Seebeck coefficient.", "The values without an axis are for grains of all orientations side by side.", "While one sign of carrier conducts, the coefficient depends on how the relaxation time changes with energy, and not on its length. The second set of values has scattering in proportion to the density of states, which in doped crystals missed measurements by more, nearly always falling short, and sometimes had the wrong sign.", "Doping only moves the Fermi level in the static crystal's bands, which is crude at 10²¹ per cm³. Phonon drag and polarons are left out, and whether the crystal can be so doped or so heated isn't calculated.", "The remaining notes are on the crystal's structure and ground state.", "The gap in r²SCAN+rVV10 is typically 20 to 30% too narrow, by our tests."], "caution": "Some of these results are doubtful; see the notes after them.", "structure": {"cell": {"a": 5.814, "c": 11.541}, "sites": [["Al", "8d", 0.2879, 0.25, 0.125], ["Sb", "4a", 0, 0, 0], ["P", "4b", 0, 0, 0.5]], "relaxed_in": "r²SCAN+rVV10", "starting_structure": "a calculated one from the Alexandria database"}, "values": {"net_doping_per_cm3": [1e+18, 1e+19, 1e+20, 1e+21], "seebeck_coefficient_microvolt_per_K": {"300 K": [461, 277, 145, 57], "600 K": [619, 424, 244, 105], "900 K": [696, 499, 308, 142]}, "seebeck_coefficient_with_scattering_by_density_of_states_microvolt_per_K": {"300 K": [340, 159, 57, 26], "600 K": [485, 292, 133, 50], "900 K": [574, 378, 198, 74]}, "seebeck_coefficient_by_axis_microvolt_per_K": {"a": {"300 K": [475, 289, 147, 56], "600 K": [623, 427, 245, 104], "900 K": [696, 499, 307, 140]}, "c": {"300 K": [441, 259, 142, 58], "600 K": [613, 418, 243, 107], "900 K": [696, 500, 309, 145]}}, "conductivity_over_relaxation_time_1e18_per_ohm_m_s": {"300 K": [0.045, 0.44, 3.8, 34], "600 K": [0.038, 0.38, 3.7, 33], "900 K": [0.035, 0.35, 3.4, 32]}, "conductivity_over_relaxation_time_by_axis_1e18_per_ohm_m_s": {"a": {"300 K": [0.039, 0.38, 3.6, 32], "600 K": [0.035, 0.35, 3.4, 31], "900 K": [0.033, 0.33, 3.2, 29]}, "c": {"300 K": [0.058, 0.54, 4.2, 39], "600 K": [0.044, 0.43, 4.1, 38], "900 K": [0.04, 0.4, 3.9, 36]}}, "undoped_seebeck_coefficient_microvolt_per_K": {"900 K": -277}, "undoped_seebeck_coefficient_with_scattering_by_density_of_states_microvolt_per_K": {"900 K": -479}, "undoped_seebeck_coefficient_by_axis_microvolt_per_K": {"a": {"900 K": -374}, "c": {"900 K": -32}}, "undoped_conductivity_over_relaxation_time_1e18_per_ohm_m_s": {"900 K": 0.0013}, "undoped_conductivity_over_relaxation_time_by_axis_1e18_per_ohm_m_s": {"a": {"900 K": 0.0014}, "c": {"900 K": 0.0011}}, "undoped_carriers_of_each_sign_per_cm3": {"900 K": 1.3e+16}, "fermi_level_below_the_valence_band_top_eV": {"300 K": [-0.06, 0.0, 0.09, 0.27], "600 K": [-0.21, -0.09, 0.05, 0.25], "900 K": [-0.39, -0.21, -0.02, 0.22]}, "conductivity_mass_in_electron_masses": {"300 K": [0.62, 0.65, 0.74, 0.82], "600 K": [0.74, 0.74, 0.77, 0.84], "900 K": [0.8, 0.81, 0.82, 0.89]}, "seebeck_mass_in_electron_masses": {"300 K": [0.77, 0.84, 1.3, 1.9], "600 K": [1.3, 1.3, 1.5, 1.9], "900 K": [1.6, 1.6, 1.7, 1.9]}, "highest_power_factor_over_relaxation_time_1e10_W_per_m_K2_s": {"300 K": 11, "600 K": 37, "900 K": 64}, "doping_at_that_power_factor_per_cm3": {"300 K": 7e+20, "600 K": 9e+20, "900 K": 1e+21}, "seebeck_coefficient_at_that_power_factor_microvolt_per_K": {"300 K": 69, "600 K": 111, "900 K": 142}, "with_a_coefficient_of_at_least_100_microvolt_per_K": {"highest_power_factor_over_relaxation_time_1e10_W_per_m_K2_s": {"300 K": 11}, "doping_at_that_power_factor_per_cm3": {"300 K": 3e+20}, "seebeck_coefficient_at_that_power_factor_microvolt_per_K": {"300 K": 101}}, "gap_of_these_bands_eV": 1.42}, "ground_state": {"method": "r²SCAN+rVV10", "program": "dft", "energy_above_hull_meV_per_atom": 36, "magnetic_order": "none"}, "notes_on_the_results": {"notes": ["The bands have a gap of 1.42 eV, against a gap of 1.50 eV without spin–orbit coupling.", "Within 0.3 eV of their top, the valence bands have maxima at Γ (one valley) and at Γ (one valley, 0.09 eV lower).", "The undoped values hang on the gap, and the coefficient above all on the assumption that electrons and holes have the same relaxation time. At 900 K they hold only for a perfect crystal, since a real one's defects can outnumber so few carriers. At 300 and 600 K the gap is too wide for the sums to give them.", "The highest power factor is sought among the dopings of 10¹⁷ to 10²¹ per cm³ that give the coefficient the carriers' own sign, and leave the Fermi level within 0.5 eV of the gap. At 900 K it is still rising at one of those limits. At 300 K its coefficient is under 100 μV/K in size, so the carriers' own conduction of heat would leave a poor thermoelectric."], "on_the_method": {"known_error": "In our only tests with gaps over 1 eV in r²SCAN, on three oxides and TiCoSb, whose gaps reach 2.2 eV, it fell short of all 14 measured coefficients, typically by a third."}}, "run_times": {"this_property": ["r²SCAN single point, 2 runs (8 atoms): 5 s (75 k-points) and 5 s (200 k-points) on 4 vCPUs.", "r²SCAN single point with band energies, 3 runs (8 atoms, 75 k-points): from 6 s (bands at 49 k-points) to 12 s (bands at 6 k-points) on 4 vCPUs, summing to 25 s.", "r²SCAN+SOC single point with band energies, 3 runs (8 atoms, 75 k-points): from 9 s (bands at 27 k-points) to 20 s (bands at 117 k-points) on 16 vCPUs (AMD EPYC), summing to 49 s.", "r²SCAN+SOC single point with band energies (8 atoms, 75 k-points, bands at 6 k-points): 13 s on 4 vCPUs (AMD EPYC).", "BoltzTraP2, band interpolation and Boltzmann transport (8 atoms, 20 bands, 221 irreducible k-points): 16 s on 4 vCPUs (AMD EPYC).", "BoltzTraP2, band interpolation and search for valleys (8 atoms, 20 bands, 221 irreducible k-points): 12 s on 4 vCPUs (AMD EPYC).", "Together these used 18 vCPU-minutes."]}}